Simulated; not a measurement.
{"formula": "LaCu2In2", "space_group": "C2/m", "property": "plasma frequency and Fermi velocity", "method": {"name": "r²SCAN", "program": "The DFT code and BoltzTraP2 26.3.1", "known_error": "In our tests on 28 metals, its plasma frequencies missed the measured ones by 13% in the median and were mostly too high, most of all in the magnets Fe and FeSn, at 1.7 and 2.6 times the measured."}, "notes": ["BoltzTraP2 interpolated the bands from 1429 irreducible k-points. The sums over the Fermi surface are at 300 K, without spin–orbit coupling. The plasma frequency is Drude's, unscreened. All electrons are taken to have one mean free path λ, which isn't calculated. Correlations that make electrons heavier are left out."], "values": {"plasma_frequency_eV": 4.3, "rms_fermi_velocity_1e5_m_per_s": 5.44, "resistivity_times_mean_free_path_1e-16_ohm_m2": 15.7, "lowest_plasma_frequency_eV": 3.93, "highest_plasma_frequency_eV": 4.52, "resistivity_times_mean_free_path_along_best_axis_1e-16_ohm_m2": 14.8, "resistivity_times_mean_free_path_along_worst_axis_1e-16_ohm_m2": 17.9}, "structure": {"cell": {"a": 10.572, "b": 4.297, "c": 4.971, "beta": 106.6}, "sites": [["La", "2a", 0, 0, 0], ["Cu", "4i", 0.2661, 0, 0.8736], ["In", "4i", 0.3519, 0, 0.4285]], "relaxed_in": "r²SCAN", "starting_structure": "a calculated one from the Alexandria database"}, "ground_state": {"method": "r²SCAN", "program": "dft", "energy_above_hull_meV_per_atom": 25, "magnetic_order": "none"}, "notes_on_the_results": {"notes": ["The plasma frequency is 4.52 eV along b, 4.44 at 19° from a and 3.93 at 19° from the normal to the ab plane, with a root mean square of 4.30. On their own k-mesh, these sums have 0.52 states per eV and atom at the Fermi level.", "The resistivity times λ is 17.9 × 10⁻¹⁶ Ω m² at 24° from [101] and 14.8 across that direction, with a harmonic mean of 15.7."]}, "run_times": {"this_property": ["r²SCAN single point with band energies (5 atoms, 420 k-points, bands at 216 k-points): 20 s on 4 vCPUs (AMD EPYC).", "r²SCAN single point with band energies, 4 runs (5 atoms, 420 k-points): from 10 s (bands at 531 k-points) to 19 s (bands at 1,429 k-points) on 16 vCPUs (AMD EPYC), summing to 51 s.", "BoltzTraP2, band interpolation and Boltzmann transport, 3 runs (5 atoms, 4 bands): from 5 s (216 irreducible k-points) to 12 s (1,429 irreducible k-points) on 4 vCPUs (AMD EPYC), summing to 23 s.", "Together these used 16 vCPU-minutes."]}}